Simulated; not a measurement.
{"formula": "Hg2CdSeS2", "space_group": "Cmc2_1", "property": "band gap", "method": {"name": "HSE06, without phonons or spin–orbit coupling, but for the values that name the coupling", "program": "dft"}, "notes": ["The change that spin–orbit coupling makes to the gap is from HSE06 made self-consistent with it.", "The remaining notes are on the crystal's structure and ground state.", "The ground state's two gaps alone don't show whether spin–orbit coupling has inverted the bands."], "structure": {"cell": {"a": 12.642, "b": 7.3, "c": 6.891}, "sites": [["Hg", "8b", 0.1714, 0.1621, 0], ["Cd", "4a", 0, 0.3235, 0.4831], ["Se", "4a", 0, 0.3321, 0.8667], ["S", "8b", 0.1674, 0.1657, 0.371]], "relaxed_in": "r²SCAN+rVV10", "starting_structure": "a calculated one from the Alexandria database"}, "values": {"band_gap_eV": 0.83, "gap_type": "direct", "valence_top_at": "Γ", "conduction_bottom_at": "Γ", "least_direct_gap_eV": 0.83, "band_gap_with_spin_orbit_eV": 0.79, "least_direct_gap_with_spin_orbit_eV": 0.79}, "ground_state": {"method": "r²SCAN+rVV10", "program": "dft", "energy_above_hull_meV_per_atom": 43, "band_gap_eV": 0.25, "band_gap_with_spin_orbit_eV": 0.23, "magnetic_order": "none"}, "notes_on_the_results": {"on_the_method": {"known_error": "In our tests on 27 semiconductors to which it gave under 1 eV, HSE06 missed the measured gap by 0.2 eV on average."}}, "run_times": {"this_property": ["HSE06 single point, 3 runs (12 atoms): from 18 s (3×3×3 k-mesh) to 43 s (60 k-points) on 16 vCPUs, summing to 84 s.", "HSE06 single point with band energies, 3 runs (12 atoms, bands at 5 k-points): from 43 s (3×3×3 k-mesh) to 64 s (60 k-points) on 16 vCPUs (AMD EPYC), summing to 2.8 min.", "HSE06+SOC single point (12 atoms, 36 k-points): 3.4 min on 16 vCPUs (AMD EPYC).", "HSE06+SOC single point with band energies (12 atoms, 36 k-points, bands at 5 k-points): 5.2 min on 32 vCPUs (AMD EPYC).", "Together these used 4.8 vCPU-hours."]}}